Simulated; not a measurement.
{"material": "amorphous SiO₂/largely crystalline HfO₂ with an oxide layer of Mo", "family": "dipole layers between amorphous silica and largely crystalline hafnia", "design": {"dopant": "Mo", "codopant": null, "share": 50}, "added_cations_1e14_per_cm2": {"Mo": 7.26}, "method": "Learned potentials made this structure. NEP89 quenched the two films, and PET-MAD relaxed them, and then, with every mass set to 25 u, melted the middle of the stack at 5000 K, held it at 3200 K for 4.5 ps, cooled it to 1400 K in 9 ps and then to 100 K, and relaxed it. r²SCAN at 500 eV (PAW, Γ point, dipole correction) then relaxed it for up to 12 steps, towards 0.12 eV/Å. Atoms tagged 0 stayed where the potentials put them, and those tagged 2 moved as one body. The undoped stacks' and crystalline oxides' values were calculated beforehand in the DFT code, with the same PAW files. A threshold shift is the vacuum step of a blank, which is the same stack with a layer of HfO₂, less this stack's.", "check_against_measurements": "This method missed its check: for six elements, differences between mean shifts were 0.32 V off, where 0.25 was allowed and predicting no change gives 0.44. That supports a large change's direction, and not its size. The other quantities are unchecked. No measured shift was compared for Mo.", "limits": "There is no silicon channel, gate metal or fixed charge, and the layer was put at the interface by hand. The potentials have no explicit long-range electrostatics. PET-MAD's energies favour large dipoles more than r²SCAN's do, so it probably exaggerates differences between layers. The slab's free faces can set its gap. The melt's height is fixed by an assumed volume for each oxide, which the added thickness mostly repeats.", "note": "This is one small glass. Its step scatters from glass to glass by 0.6 to 1.2 V, depending on the layer, so only the mean of many is a prediction. A state's shares are as the DFT code divides it among the atoms, and another division would give other shares.", "zero_of_the_shifts": "The blank only adds HfO₂ to HfO₂, which should shift nothing, yet its vacuum step lies 0.26 ± 0.05 V from that of the stack with no layer, for an unknown cause. So the zero of these shifts is unsure by about that much, and those from the blank were mostly more negative than the measured ones. This layer's mean shift is negative from the blank and positive from the stack with no layer, so the calculation doesn't show which way it moves a threshold.", "threshold_shift_of_all_cells_V": {"mean": -0.252, "standard_error": 0.083, "cells": 124, "mean_from_the_stack_with_no_layer": 0.008}, "r2SCAN": {"vacuum_step_hafnia_less_silica_eV": -1.238, "slab_gap_eV": 2.436, "highest_filled_state_shares": {"O": 0.95, "Si": 0.0, "Hf": 0.05, "Mo": 0.0}, "lowest_empty_state_shares": {"O": 0.36, "Si": 0.0, "Hf": 0.05, "Mo": 0.59}, "threshold_shift_V": 0.442, "largest_force_left_eV_per_angstrom": 0.096, "dopants": {"Mo": {"effective_coordination_number": 4.0, "oxygen_bond_angstrom": 1.788, "share_of_its_oxygens_on_Si": 0.12, "share_of_its_oxygens_on_Hf": 0.48}}, "Si_O_Si_bridges": 46, "oxygens_on_one_Si": 4, "O_O_bonds": 0}, "structure_from_the_learned_potentials": {"cell_angstrom": [10.5, 10.5, 31.0], "elements": "O Si O O Si O O O Si O O O Si Si O O Si O O Si Si Si O O O O O O O Si Si O O Si O Si Si O Si O O O O O O O Si O O Si O Si O Si O Si O O O Si O O O Si O O Si Si O O O O O O Hf O O Hf O Hf O Hf O O Hf O O O O O O Hf O O Hf Hf O O Hf O Hf O O O O O O Hf Hf Hf O Hf O Hf Hf O Hf O O O O Hf O O O Hf Hf O O Hf O O O Hf O O Hf O O O Hf O O O Mo O O Mo O Mo O Mo O O O O Mo O O O O O Mo O O O O O Mo O O O O Mo O O", "tags": "11101001111001111000000001101101110011010000100011111010011010010000101122212222121121212211212111112211211111222112112211221221122212111222122111111111111111111111111111111111", "positions_angstrom": [[0.614, 8.531, 12.762], [10.131, 9.61, 13.487], [5.988, 6.2, 9.203], [5.727, 4.44, 7.441], [4.188, 7.468, 11.858], [9.86, 3.636, 6.041], [4.069, 10.345, 7.78], [7.738, 7.847, 10.699], [0.742, 1.621, 12.025], [6.813, 3.853, 9.796], [5.943, 8.659, 15.441], [3.89, 1.062, 5.437], [5.192, 7.603, 6.225], [6.193, 0.985, 11.04], [0.905, 4.726, 10.105], [3.184, 5.802, 9.282], [1.569, 6.039, 9.4], [2.062, 2.992, 5.79], [9.553, 6.292, 6.199], [6.739, 4.906, 8.598], [4.602, 10.347, 6.234], [10.162, 10.208, 6.667], [0.714, 2.523, 7.977], [4.682, 3.587, 5.353], [3.867, 2.398, 7.696], [8.603, 9.134, 13.132], [2.293, 1.289, 12.378], [0.279, 1.008, 5.87], [8.915, 2.34, 9.201], [8.515, 8.649, 9.463], [3.622, 2.554, 6.076], [1.144, 7.309, 10.352], [3.304, 8.01, 15.299], [8.015, 9.178, 11.648], [6.201, 0.14, 6.402], [4.479, 6.776, 9.069], [1.132, 7.217, 11.993], [0.507, 1.433, 10.436], [4.22, 1.172, 8.722], [3.194, 1.346, 9.953], [7.399, 4.626, 5.465], [4.439, 8.884, 5.527], [8.222, 4.952, 7.912], [5.248, 6.187, 5.43], [5.683, 1.126, 9.478], [1.017, 6.368, 7.906], [5.783, 4.693, 5.848], [9.318, 7.638, 8.535], [0.272, 5.876, 12.36], [0.066, 4.505, 11.504], [3.991, 0.288, 14.99], [3.496, 1.846, 11.471], [10.344, 0.607, 12.88], [8.778, 4.847, 6.365], [6.669, 10.039, 11.533], [7.301, 9.563, 6.905], [8.658, 9.953, 6.126], [0.544, 3.203, 12.347], [2.703, 7.026, 12.327], [10.303, 7.266, 7.29], [7.447, 1.967, 11.346], [10.142, 0.188, 8.221], [4.367, 7.405, 7.596], [8.103, 3.087, 10.387], [7.586, 9.566, 8.507], [0.325, 8.695, 6.637], [10.347, 1.604, 8.988], [0.586, 2.57, 6.362], [9.019, 4.184, 11.139], [6.732, 8.081, 6.502], [9.169, 9.701, 10.559], [4.332, 7.861, 10.291], [8.728, 9.449, 23.633], [5.229, 6.727, 23.832], [1.73, 8.201, 25.218], [8.888, 5.296, 19.942], [3.471, 1.805, 25.641], [10.476, 0.364, 24.111], [5.222, 4.197, 23.635], [10.476, 5.613, 24.118], [10.375, 2.777, 21.787], [5.231, 8.2, 25.222], [3.663, 5.408, 21.92], [7.233, 2.497, 21.527], [6.977, 0.363, 24.119], [7.336, 6.492, 18.103], [6.975, 1.802, 25.647], [6.885, 10.488, 22.018], [10.479, 9.496, 25.585], [1.727, 6.726, 23.83], [8.904, 4.63, 17.007], [8.762, 3.966, 21.506], [1.726, 1.477, 23.826], [8.756, 8.855, 17.359], [8.723, 2.949, 25.222], [10.349, 1.39, 20.062], [5.264, 7.302, 20.192], [5.952, 4.029, 17.326], [3.398, 1.408, 20.342], [5.111, 6.154, 12.146], [1.723, 2.948, 25.219], [6.982, 9.496, 25.595], [8.768, 7.854, 20.028], [3.544, 2.17, 18.194], [3.479, 7.056, 25.641], [3.378, 2.894, 21.768], [3.427, 0.123, 21.96], [5.197, 4.053, 21.442], [1.714, 9.216, 21.546], [7.148, 6.575, 20.229], [10.476, 1.802, 25.643], [3.477, 5.613, 24.116], [8.728, 6.727, 23.831], [5.273, 8.973, 21.576], [1.593, 3.869, 21.537], [8.726, 1.48, 23.829], [10.461, 6.628, 20.277], [8.43, 0.848, 16.328], [3.481, 9.499, 25.593], [10.48, 7.054, 25.646], [5.189, 2.308, 20.341], [8.739, 9.198, 21.539], [5.234, 9.447, 23.636], [5.227, 1.476, 23.833], [6.987, 5.305, 22.033], [8.73, 8.2, 25.219], [6.976, 5.612, 24.12], [10.396, 5.338, 21.998], [3.329, 5.117, 16.936], [3.476, 0.363, 24.116], [6.967, 4.245, 25.596], [1.733, 9.448, 23.632], [3.404, 8.059, 21.676], [5.223, 2.951, 25.221], [7.045, 8.014, 21.798], [2.136, 10.264, 19.751], [3.316, 6.564, 20.202], [8.718, 4.199, 23.638], [6.981, 7.053, 25.647], [1.724, 4.198, 23.636], [7.747, 3.869, 18.434], [10.469, 4.245, 25.592], [3.472, 4.248, 25.593], [8.482, 0.236, 20.158], [2.429, 8.974, 18.255], [4.029, 2.837, 15.903], [10.428, 0.57, 18.203], [4.496, 9.013, 14.655], [3.454, 7.542, 18.253], [8.922, 6.47, 17.14], [10.389, 6.678, 18.138], [4.23, 3.964, 17.741], [1.63, 2.361, 20.048], [1.612, 1.49, 16.021], [3.415, 4.844, 14.137], [1.62, 5.333, 20.14], [4.491, 4.538, 12.886], [5.82, 3.734, 13.533], [9.039, 6.948, 15.526], [4.649, 8.689, 12.814], [4.91, 1.276, 11.98], [1.129, 8.831, 17.186], [6.768, 1.146, 20.312], [7.056, 1.824, 18.699], [10.342, 9.712, 15.074], [0.055, 0.1, 21.757], [3.509, 10.23, 17.5], [6.54, 4.542, 19.87], [9.611, 10.228, 16.759], [1.632, 7.89, 19.872], [9.122, 2.884, 19.602], [5.373, 10.375, 20.023], [4.115, 4.672, 19.463], [3.254, 1.336, 16.351], [0.021, 8.059, 21.806], [3.614, 3.471, 11.59]]}, "structure_after_r2SCAN": {"cell_angstrom": [10.5, 10.5, 31.0], "elements": "O Si O O Si O O O Si O O O Si Si O O Si O O Si Si Si O O O O O O O Si Si O O Si O Si Si O Si O O O O O O O Si O O Si O Si O Si O Si O O O Si O O O Si O O Si Si O O O O O O Hf O O Hf O Hf O Hf O O Hf O O O O O O Hf O O Hf Hf O O Hf O Hf O O O O O O Hf Hf Hf O Hf O Hf Hf O Hf O O O O Hf O O O Hf Hf O O Hf O O O Hf O O Hf O O O Hf O O O Mo O O Mo O Mo O Mo O O O O Mo O O O O O Mo O O O O O Mo O O O O Mo O O", "tags": "11101001111001111000000001101101110011010000100011111010011010010000101122212222121121212211212111112211211111222112112211221221122212111222122111111111111111111111111111111111", "positions_angstrom": [[0.636, 8.504, 12.749], [10.141, 9.559, 13.488], [5.994, 6.209, 9.188], [5.727, 4.44, 7.441], [4.242, 7.392, 11.863], [9.86, 3.636, 6.041], [4.069, 10.345, 7.78], [7.728, 7.844, 10.691], [0.73, 1.577, 12.029], [6.818, 3.864, 9.801], [6.201, 8.542, 15.436], [3.89, 1.062, 5.437], [5.192, 7.603, 6.225], [6.193, 0.98, 11.042], [0.915, 4.705, 10.1], [3.191, 5.789, 9.271], [1.577, 6.021, 9.394], [2.062, 2.992, 5.79], [9.553, 6.292, 6.199], [6.739, 4.906, 8.598], [4.602, 10.347, 6.234], [10.162, 10.208, 6.667], [0.714, 2.523, 7.977], [4.682, 3.587, 5.353], [3.867, 2.398, 7.696], [8.617, 9.078, 13.126], [2.277, 1.213, 12.368], [0.279, 1.008, 5.87], [8.914, 2.336, 9.21], [8.511, 8.644, 9.462], [3.622, 2.554, 6.076], [1.177, 7.284, 10.361], [3.602, 7.79, 15.373], [8.028, 9.163, 11.643], [6.201, 0.14, 6.402], [4.479, 6.776, 9.069], [1.174, 7.188, 11.998], [0.496, 1.406, 10.438], [4.22, 1.172, 8.722], [3.177, 1.31, 9.941], [7.399, 4.626, 5.465], [4.439, 8.884, 5.527], [8.222, 4.952, 7.912], [5.248, 6.187, 5.43], [5.681, 1.133, 9.481], [1.017, 6.368, 7.906], [5.783, 4.693, 5.848], [9.318, 7.638, 8.535], [0.324, 5.841, 12.367], [0.088, 4.477, 11.506], [4.118, 0.101, 15.027], [3.475, 1.788, 11.465], [10.334, 0.568, 12.9], [8.778, 4.847, 6.365], [6.7, 10.047, 11.54], [7.301, 9.563, 6.905], [8.658, 9.953, 6.126], [0.551, 3.163, 12.342], [2.744, 7.024, 12.354], [10.303, 7.266, 7.29], [7.426, 1.984, 11.355], [10.142, 0.188, 8.221], [4.367, 7.405, 7.596], [8.102, 3.091, 10.394], [7.586, 9.566, 8.507], [0.325, 8.695, 6.637], [10.347, 1.604, 8.988], [0.586, 2.57, 6.362], [9.034, 4.176, 11.147], [6.732, 8.081, 6.502], [9.178, 9.685, 10.556], [4.341, 7.843, 10.308], [8.74, 9.264, 23.66], [5.24, 6.542, 23.859], [1.741, 8.016, 25.245], [8.892, 5.132, 19.991], [3.482, 1.62, 25.669], [10.487, 0.179, 24.139], [5.233, 4.012, 23.663], [10.487, 5.428, 24.146], [10.365, 2.595, 21.824], [5.242, 8.015, 25.25], [3.692, 5.231, 21.947], [7.172, 2.352, 21.592], [6.988, 0.178, 24.146], [7.376, 6.259, 18.128], [6.986, 1.617, 25.674], [6.885, 10.318, 22.041], [10.49, 9.311, 25.612], [1.738, 6.541, 23.857], [8.958, 4.417, 17.059], [8.751, 3.794, 21.54], [1.737, 1.292, 23.853], [8.822, 8.644, 17.377], [8.734, 2.764, 25.25], [10.322, 1.234, 20.095], [5.277, 7.149, 20.215], [5.933, 3.887, 17.349], [3.391, 1.24, 20.359], [5.115, 6.032, 12.081], [1.734, 2.763, 25.246], [6.993, 9.311, 25.622], [8.779, 7.691, 20.056], [3.528, 1.989, 18.211], [3.49, 6.872, 25.669], [3.379, 2.714, 21.793], [3.437, -0.056, 21.979], [5.211, 3.851, 21.477], [1.727, 9.038, 21.57], [7.15, 6.413, 20.261], [10.486, 1.617, 25.67], [3.488, 5.428, 24.144], [8.739, 6.542, 23.858], [5.282, 8.802, 21.605], [1.594, 3.683, 21.568], [8.737, 1.294, 23.857], [10.474, 6.449, 20.31], [8.397, 0.623, 16.357], [3.492, 9.314, 25.62], [10.491, 6.869, 25.673], [5.175, 2.136, 20.343], [8.752, 9.024, 21.565], [5.245, 9.262, 23.664], [5.238, 1.29, 23.86], [7.002, 5.139, 22.058], [8.741, 8.015, 25.247], [6.987, 5.427, 24.147], [10.403, 5.152, 22.026], [3.276, 4.922, 16.974], [3.487, 0.178, 24.143], [6.978, 4.06, 25.624], [1.744, 9.263, 23.659], [3.412, 7.876, 21.712], [5.234, 2.766, 25.248], [7.056, 7.845, 21.83], [2.16, 10.076, 19.76], [3.333, 6.391, 20.234], [8.728, 4.014, 23.666], [6.992, 6.868, 25.674], [1.734, 4.012, 23.663], [7.709, 3.711, 18.446], [10.48, 4.06, 25.62], [3.483, 4.063, 25.621], [8.487, 0.086, 20.211], [2.457, 8.801, 18.276], [4.038, 2.674, 15.922], [10.426, 0.409, 18.224], [4.721, 8.85, 14.696], [3.456, 7.352, 18.289], [8.973, 6.254, 17.174], [10.435, 6.495, 18.17], [4.206, 3.783, 17.76], [1.618, 2.189, 20.079], [1.68, 1.238, 16.009], [3.467, 4.787, 14.166], [1.637, 5.16, 20.186], [4.507, 4.446, 12.894], [5.825, 3.623, 13.538], [9.086, 6.735, 15.562], [4.82, 8.54, 12.849], [4.887, 1.213, 11.968], [1.162, 8.666, 17.198], [6.761, 0.991, 20.345], [7.046, 1.657, 18.723], [10.357, 9.605, 15.08], [0.073, -0.078, 21.773], [3.558, 10.046, 17.528], [6.53, 4.38, 19.899], [9.621, 10.05, 16.786], [1.643, 7.716, 19.898], [9.075, 2.716, 19.661], [5.4, 10.205, 20.049], [4.114, 4.487, 19.478], [3.32, 1.142, 16.36], [0.032, 7.88, 21.84], [3.576, 3.409, 11.61]]}, "run_times": ["melt and quench of 2 cells with the learned potential PET-MAD, 64 runs (176 atoms): 2,245 to 7,920 s each on 4 vCPUs (AMD EPYC, Intel Xeon).", "r²SCAN relaxation, 128 runs (176 atoms): 134 to 1,519 s each on 16 vCPUs (AMD EPYC, Intel Xeon).", "HSE06 single point, 4 runs (176 atoms): 613 to 1,022 s each on 16 vCPUs (AMD EPYC, Intel Xeon)."]}